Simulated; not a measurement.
{"formula": "CaPtAuIn2", "space_group": "P4/nmm", "property": "Mössbauer parameters", "of": {"nucleus": "197Au"}, "method": {"name": "r²SCAN", "program": "dft", "known_error": "Those of linear gold(I) were 11 to 38% too small, and those of square-planar gold(III) up to 1.9 mm/s off, most of all where the measured one is near zero."}, "notes": ["Spin–orbit coupling is left out, which can move the gradients at and beside Pt, Au and In. In our tests it moved some heavy elements' by next to nothing, and Bi's in Bi₂Se₃ by over half.", "The line was fitted to shifts from −1.47 to +2.45 mm/s, so one outside that range may be further off."], "structure": {"origin_choice": 2, "cell": {"a": 4.452, "c": 11.607}, "sites": [["Ca", "2c", 0.25, 0.25, 0.2604], ["Pt", "2c", 0.25, 0.25, 0.6359], ["Au", "2a", 0.75, 0.25, 0], ["In", "2b", 0.75, 0.25, 0.5], ["In", "2c", 0.25, 0.25, 0.8607]], "relaxed_in": "r²SCAN", "starting_structure": "a calculated one from the Open Quantum Materials Database"}, "values": {"sites": {"Au": {"isomer_shift_mm_per_s": null, "quadrupole_splitting_mm_per_s": 0.2, "Vzz_1e21_V_per_m2": 1.87, "asymmetry": 0, "Vzz_axis": "along c"}}}, "ground_state": {"method": "r²SCAN", "program": "dft", "energy_above_hull_meV_per_atom": 80, "magnetic_order": "none"}, "notes_on_the_results": {"notes": ["The parameters are for atoms at rest. Velocities are for the γ ray of 77.3 keV. The splitting has the sign of eQVzz, for the ground level's tabulated quadrupole moment Q of +547 mb (Stone, IAEA, INDC(NDS)-0833, 2021).", "At Au the isomer shift comes out as +3.11 mm/s.", "At Au, a coarser mesh of k-points changes the quadrupole splitting by 0.01 mm/s.", "By Löwdin's projections in the DFT code, Au's d orbitals hold 9.68 electrons, and dxy + dx²−y² − (dxz + dyz)/2 − dz² is +0.02, with z along the axis of Vzz. These counts move charge from anions to cations, so they compare only between sites with like neighbours, and to about 0.03 electron. A positive imbalance makes Vzz more positive, but uneven p orbitals, which aren't counted, often outweigh it.", "The isomer shift is against a source in Pt, from the density at the nucleus by a straight line that is fitted to the measured shifts of 12 sites. It misses those by nearly a fifth of their range, so the shift isn't given as a value."]}, "run_times": {"this_property": ["r²SCAN single point with electric field gradients (10 atoms, 1,620 k-points): 40 s on 4 vCPUs (Intel Xeon).", "r²SCAN single point with electric field gradients on a coarser k-mesh as a check (10 atoms, 784 k-points): 68 s on 4 vCPUs (Intel Xeon).", "r²SCAN single point (10 atoms, 384 k-points): 50 s on 4 vCPUs (Intel Xeon).", "Together these used 11 vCPU-minutes."]}}